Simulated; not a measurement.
{"what": "The least recoil energy that knocks Cl off a surface, as in sputtering and in the ion step of plasma atomic layer etching", "surface": "bare cubic TaN(100), then modified (N replaced by 3 Cl: 1 in the cell, or 1.3 per nm²)", "kick": "It's given to the Cl atom, along the outward normal.", "series": "Other records change the material, its ending, the modifier, its coverage, the kicked atoms or the angle.", "method": "Born–Oppenheimer molecular dynamics in plane-wave PAW DFT, with r²SCAN in VASP, a cutoff of 400 eV and no dipole correction. It has a shifted 2×2 mesh, Gaussian smearing of 0.2 eV, whose free energy it follows, and the PAW files Cl, N and Ta_pv.", "search": "The kicked atoms are given one common velocity, and the rest start still, at 0 K. Velocity Verlet moves them on VASP's forces, with no thermostat and a time step that keeps each move under about 0.1 Å. As bonds stretch, the electrons are solved again from spin-polarised starts, and a lower state is taken. A trial near the threshold then goes back to about where that state became the lower. The energy that it still gains is added to the outward motion of the kicked atoms and their ligands. A trial ends once the leading atom has turned back, or has come clear, with whatever it carries, by 2.5 Å more than the covalent radii's sum and at least 4 Å, or by 0.8 Å less once it's over the whole slab and pulled by under 0.2 eV/Å. One that does neither in 1.6 ps or 700 steps, or that nears the slab's next image, counts as not leaving. One that is clear counts as leaving if it has energy to spare. That is its kinetic energy along the normal, less the binding that remains and the numerical drift of the total energy, of which a hot molecule, or one with atoms that weren't kicked, is charged only its rise's share. The binding comes from the slab and the fragment calculated apart, each neutral and as it stands. Kicks are tried until one that takes it off and one that doesn't lie within 6%. That assumes that a stronger kick never does less, which can fail where the atom runs into others or can take them with it. Where that seemed likely, a weaker kick was tried too.", "limits": "This is one site and one direction, and counts only the first flight. What leaves is taken to be neutral, and the electrons stay in their lowest state that was found. Their total spin is free to change, which a real flight may be too quick for, and would then cost more. There are no vibrations, which would spread the threshold, and no spin–orbit coupling, which would lower it for a heavy open-shell atom. It isn't the ion energy at which sputtering begins, since an ion passes on only part of its energy, and that has to be turned outwards.", "check_against_measurements": "Three thresholds in r²SCAN were checked against electron-beam damage. A threshold's largest part is the energy to free an atom, which was checked by 24 elements' cohesive energies, without zero-point or spin–orbit terms. In r²SCAN those are a mean of 0.36 eV (6%) off, and the differences between elements 0.51 eV (25%), of which 94% have the right sign. The three thresholds meet the marks that were set beforehand, and those differences miss theirs, of 20%. Neither check has a surface of this sort, so it's unchecked.", "slab": "Ta₃₂Cl₃N₃₁, over 77 Å². The slab was cut from the bulk crystal, with 4 atomic layers. The lowest 2 are held at the bulk's places. The modified layer is the lowest, in r²SCAN+rVV10 in our DFT code, of those that learned potentials proposed after 5,269 trial structures. A plasma leaves a layer that is less ordered, and often thicker. A search found a rearranged form of the unmodified surface that r²SCAN+rVV10 puts 0.93 eV a cell lower, which wasn't used. Its lattice is r²SCAN+rVV10's, from our DFT code. Its free atoms were relaxed in r²SCAN in VASP, to a largest force of 0.04 eV/Å.", "threshold_in_r²SCAN": {"eV": 4.51, "between_eV": [4.452, 4.697], "found": "where the spare energy vanishes, by interpolation", "the_Cl_leaves_just_above_it_as": "Cl", "ratio_to_the_frozen_removal_energy": 0.99}, "doubts": ["Some of these results are doubtful; see the notes after them."], "the_kicked_atoms": {"about": "In r²SCAN, before the kick. Bonds are judged by distance, up to 1.25 times the covalent radii's sum, but none is counted between a compound's cations, and only one for an H on a non-metal. Bader's charges scatter by about 0.1 e between like atoms.", "kicked_mass_Da": 35.5, "depth_of_the_Cl_under_the_highest_atom_Å": 0.0, "bonds_to_the_rest_Å": {"Cl–Ta": [2.37]}, "Bader_charges_e": {"the_kicked_Cl": -0.62, "mean_of_the_atoms_that_hold_it": {"Ta": 2.17}}, "the_slab's_moment_μB": 3.91}, "frozen_removal_energy": {"about": "The energy to take the kicked atoms far away with every atom frozen, theirs and the slab's, as single points on the r²SCAN structure. The slab and the free atoms are each neutral, and each the lowest that a few starting spins led to. The other methods start from r²SCAN's electronic states, and only rVV10 has long-range dispersion. Nothing relaxes, so it's more than a desorption energy.", "eV": {"r²SCAN": 4.57, "r²SCAN+rVV10": 4.72, "PBEsol": 4.59, "RPBE": 4.1}, "the_methods": "agree that it costs energy", "spread_eV": 0.62, "spread_%_of_r²SCAN's": 13.6, "moments_in_r²SCAN_μB": {"free Cl": 1, "the slab that is left": 3.0}, "note": "The slab that is left has 0.1 μB in PBEsol and 1.5 μB in RPBE."}, "trials_in_r²SCAN": [{"kick_eV": 4.452, "outcome": "Cl comes clear, but would fall back", "after_fs": 93, "steps_calculated": 37, "highest_rise_Å": 2.85, "kinetic_energy_along_the_normal_eV": 0.8, "binding_that_remains_eV": 0.84, "spare_eV": -0.05, "drift_of_the_total_energy_%_of_the_kick": 0.2}, {"kick_eV": 4.697, "outcome": "Cl leaves", "after_fs": 86, "steps_calculated": 35, "highest_rise_Å": 2.85, "kinetic_energy_along_the_normal_eV": 1.04, "binding_that_remains_eV": 0.89, "spare_eV": 0.15, "drift_of_the_total_energy_%_of_the_kick": 0.1}, {"kick_eV": 6.761, "outcome": "Cl leaves", "after_fs": 59, "steps_calculated": 32, "highest_rise_Å": 2.85, "kinetic_energy_along_the_normal_eV": 3.09, "binding_that_remains_eV": 0.95, "spare_eV": 2.18, "drift_of_the_total_energy_%_of_the_kick": -0.5}], "the_slowest_flight_that_left": {"about": "In r²SCAN, after the kick of 4.697 eV. The rise, the kinetic energy and the pull are along the normal, for the centre of mass of the kicked atoms with any ligands that hung on them, less any that have broken away. Their moment is that within the PAW spheres, which hold only part of it.", "columns": ["fs", "rise_Å", "kinetic_energy_eV", "the_cell's_potential_energy_eV", "pull_back_eV_per_Å", "moment_μB"], "rows": [[10.39, 0.51, 3.88, 0.82, 2.3, 0.0], [23.03, 1.04, 2.71, 1.96, 1.96, 0.01], [38.27, 1.57, 1.86, 2.8, 1.26, 0.05], [55.11, 2.07, 1.39, 3.29, 0.7, 0.22], [71.95, 2.51, 1.16, 3.47, 0.43, 0.31]], "hardest_pull_eV_per_Å": 2.32, "at_a_rise_of_Å": 0.6, "as_Cl_comes_clear": {"angle_from_the_normal_deg": 3, "kinetic_energy_of_its_sideways_motion_eV": 0.0, "kinetic_energy_of_the_slab_eV": 0.14, "largest_move_of_an_atom_of_the_slab_Å": 0.1}}, "least_energy_of_a_particle_that_could_give_the_kick": {"about": "By the kinematics of one elastic head-on collision, from the r²SCAN threshold. They hold only for one direct hit from behind the atom, as by an electron that has crossed a thin foil, and aren't thresholds for a plasma's ions.", "an_ion_eV": {"He": 12.4, "Ne": 4.88, "Ar": 4.53, "Kr": 5.4, "Xe": 6.74}, "an_electron_keV": 68.3}, "tests_of_the_method": {"The frozen removal energy in r²SCAN on a shifted 4×4 mesh": {"eV": 4.54, "difference_eV": -0.04, "difference_%": -0.8}}, "structure": {"about": "In Å, with atoms counted from 0.", "cell": [[8.774, 0.0, 0.0], [0.0, 8.774, 0.0], [0.0, 0.0, 23.0]], "symbols": ["Ta", "Ta", "Ta", "Ta", "Ta", "Ta", "Ta", "Ta", "N", "N", "N", "N", "N", "N", "N", "N", "Ta", "Ta", "Ta", "Ta", "Ta", "Ta", "Ta", "Ta", "N", "N", "N", "N", "N", "N", "N", "N", "Ta", "Ta", "Ta", "Ta", "Ta", "Ta", "Ta", "Ta", "N", "N", "N", "N", "N", "N", "N", "N", "Ta", "Ta", "Ta", "Ta", "Ta", "Ta", "Ta", "Ta", "N", "N", "N", "N", "N", "N", "N", "Cl", "Cl", "Cl"], "positions": [[2.194, 4.387, 2.0], [4.387, 6.581, 2.0], [2.194, 0.0, 2.0], [4.387, 2.194, 2.0], [6.581, 4.387, 2.0], [0.0, 6.581, 2.0], [6.581, 0.0, 2.0], [0.0, 2.194, 2.0], [4.387, 4.387, 2.0], [6.581, 6.581, 2.0], [4.387, 0.0, 2.0], [6.581, 2.194, 2.0], [0.0, 4.387, 2.0], [2.194, 6.581, 2.0], [0.0, 0.0, 2.0], [2.194, 2.194, 2.0], [4.387, 4.387, 4.194], [6.581, 6.581, 4.194], [4.387, 0.0, 4.194], [6.581, 2.194, 4.194], [0.0, 4.387, 4.194], [2.194, 6.581, 4.194], [0.0, 0.0, 4.194], [2.194, 2.194, 4.194], [6.581, 4.387, 4.194], [0.0, 6.581, 4.194], [6.581, 0.0, 4.194], [0.0, 2.194, 4.194], [2.194, 4.387, 4.194], [4.387, 6.581, 4.194], [2.194, 0.0, 4.194], [4.387, 2.194, 4.194], [6.694, 4.382, 6.572], [0.017, 6.471, 6.554], [6.753, 0.1, 6.411], [-0.073, 2.065, 6.551], [2.296, 4.466, 6.392], [4.368, 6.45, 6.547], [2.358, 0.099, 6.524], [4.268, 2.028, 6.411], [0.106, 4.253, 6.453], [2.195, 6.687, 6.428], [0.182, -0.135, 6.353], [2.098, 2.3, 6.465], [4.498, 4.218, 6.424], [6.58, 6.621, 6.364], [4.579, -0.161, 6.41], [6.474, 2.246, 6.437], [-0.006, 4.472, 8.563], [2.197, 6.605, 8.521], [-0.03, 0.044, 8.41], [2.133, 2.083, 8.694], [4.441, 4.455, 8.489], [6.477, 6.562, 8.42], [4.337, -0.018, 8.475], [6.672, 2.267, 8.684], [2.281, 4.324, 8.543], [4.341, 6.599, 8.928], [2.138, -0.058, 8.815], [4.4, 2.182, 8.543], [6.563, 0.0, 8.621], [0.034, 2.289, 8.802], [6.588, 4.441, 8.857], [2.349, 2.245, 11.052], [0.731, 5.923, 10.539], [6.494, 2.085, 11.052]], "held_atoms": [0, 1, 2, 3, 4, 5, 6, 7, 8, 9, 10, 11, 12, 13, 14, 15, 16, 17, 18, 19, 20, 21, 22, 23, 24, 25, 26, 27, 28, 29, 30, 31], "kicked_atoms": [63], "direction_of_the_kick": [0, 0, 1], "moves_of_over_0.2_Å_by_the_end_of_the_trial_at_4.697_eV": {"Cl 63": [-0.05, -0.06, 2.85]}}, "notes_on_the_results": {"doubts": ["At 4.452 eV much binding remained where the trajectory stopped, 0.84 eV (19% of the kick). That usually means that the fragment still shares charge with the slab, which r²SCAN exaggerates. Any further loss to the slab is neglected.", "At 4.697 eV much binding remained where the trajectory stopped, 0.89 eV (19% of the kick). That usually means that the fragment still shares charge with the slab, which r²SCAN exaggerates. Any further loss to the slab is neglected.", "r²SCAN gives this metal's slab magnetic moments, which the real one probably lacks."]}, "run_times": ["r²SCAN relaxation in VASP (66 atoms): 1,448 s on 32 vCPUs (Intel Xeon).", "single point in VASP (r²SCAN), 7 runs (65 to 66 atoms): 544 to 3,850 s each on 32 vCPUs (AMD EPYC, Intel Xeon).", "single points of a free atom or molecule in VASP, in several spin states (r²SCAN) (1 atoms): 31 s on 16 vCPUs (AMD EPYC).", "a leg of a r²SCAN trajectory in VASP, 6 runs (66 atoms): 1,707 to 6,075 s each on 32 vCPUs (AMD EPYC, Intel Xeon).", "single points in VASP (r²SCAN, r²SCAN+rVV10, PBEsol, RPBE), 2 runs (65 to 66 atoms): 1,816 to 2,116 s each on 32 vCPUs (AMD EPYC).", "single points of a free atom or molecule in VASP, in several spin states (r²SCAN, r²SCAN+rVV10, PBEsol, RPBE) (1 atoms): 41 s on 16 vCPUs (AMD EPYC).", "r²SCAN single point in VASP, with Bader's charges by critic2 (66 atoms): 418 s on 32 vCPUs (AMD EPYC)."]}